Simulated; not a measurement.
{"formula": "Rb2PdCl6", "space_group": "Fm-3m", "property": "band gap", "method": {"name": "HSE06, without phonons or spin–orbit coupling, but for the values that name the coupling", "program": "dft", "known_error": "We have no test on such crystals, and in our tests on nine compounds of Pd, Pt or Ir without moments, none an oxide, fluoride or chloride, HSE06 missed the measured gap by 0.3 eV on average, either way."}, "structure": {"cell": {"a": 9.789}, "sites": [["Rb", "8c", 0.25, 0.25, 0.25], ["Pd", "4a", 0, 0, 0], ["Cl", "24e", 0.238, 0, 0]], "relaxed_in": "r²SCAN+rVV10", "starting_structure": "a calculated one from the Materials Project"}, "values": {"band_gap_eV": 2.27, "gap_type": "indirect, but nearly direct", "valence_top_at": "Γ", "conduction_bottom_at": "X", "least_direct_gap_eV": 2.29, "least_direct_gap_at": "X", "band_gap_with_spin_orbit_eV": 2.25}, "ground_state": {"method": "r²SCAN+rVV10", "program": "dft", "energy_above_hull_meV_per_atom": 0, "band_gap_eV": 1.32, "magnetic_order": "none"}, "notes_on_the_results": {"notes": ["The gap with spin–orbit coupling is HSE06's, less the 0.02 eV that the coupling takes from the gap in r²SCAN on this structure."]}, "run_times": {"this_property": ["HSE06 single point (9 atoms, 4×4×4 k-mesh): 11 s on 16 vCPUs (AMD EPYC).", "r²SCAN single point, 2 runs (9 atoms): 6 s (4×4×4 k-mesh) and 7 s (6×6×6 k-mesh) on 4 vCPUs (AMD EPYC).", "r²SCAN single point with band energies, 2 runs (9 atoms, 4×4×4 k-mesh): 6 s (bands at 5 k-points) and 7 s (bands at 20 k-points) on 4 vCPUs (AMD EPYC).", "r²SCAN+SOC single point with band energies (9 atoms, 4×4×4 k-mesh, with a search for the band edges over many further k-points): 7 s on 16 vCPUs (AMD EPYC).", "Together these used 6.5 vCPU-minutes.", "Of these, the runs added for a study of the band edges with spin–orbit coupling (methods run: r²SCAN, r²SCAN+SOC) used 3.6 vCPU-minutes.", "A calculation may also rest on runs that weren't added for it."]}}